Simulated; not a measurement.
{"material": "amorphous Sb₄₉Ge₁₄Se₂₀Te₁₇", "family": "selector and phase-change alloys", "design": {"base": "Sb", "second": "Ge", "second_percent": 14, "third": "Se", "third_percent": 20, "fourth": "Te", "fourth_percent": 17}, "nominal_atomic_percent": {"Ge": 14.0, "Sb": 49.0, "Se": 20.0, "Te": 17.0}, "method": "A learned potential (a NEP) cooled 6 melts of about 100 atoms (starting temperature 1200 K) at 0.7 to 2.1 K/ps, under 0.3 GPa, and another, PET-MAD, annealed them. r²SCAN+rVV10 then relaxed each glass's atoms and volume at 0 K. The melts were cooled under a load, which was chosen to bring six trial glasses near their measured densities. So fast a quench leaves more disorder than a real glass has, and the composition may really crystallise or unmix. The cells were relaxed in r²SCAN+rVV10 at one k-point, without spin, first by VASP and then more tightly by our DFT code, which moved a cell's atoms by up to 0.63 Å. The density, the neighbours, the spectrum and HSE06's levels are our DFT code's, of the cells as it left them. The moduli, the formation energy and any dielectric constant are VASP's, of the cells as VASP had left them. A cell counts as relaxed if no force is over 0.15 eV/Å. A learned potential proposes how the ions follow a strain or a field, and directions in which it slides are pinned. That can leave one cell's modulus a fifth too high. The moduli are Voigt's averages, an upper bound. Neighbours are counted within 0.4 Å of the sum of their covalent radii but not across four-membered rings, and their means are over the atoms. The mean bond length averages each kind of bond's median. The formation energy is from the elements' crystals and molecules, whose runs had their own cutoff and k-meshes, with no correction. The electrons' responses are plain r²SCAN's. The spectrum is our DFT code's, of independent electrons on a 2×2×2 mesh, with the empty bands raised by HSE06's shift. Tauc's line is fitted where α is 100,000 to 400,000 per cm. The index is at 1550 nm, from that spectrum alone. The index leaves out the defects' absorption, below the Tauc gap or under 0.25 eV in r²SCAN. A nearly gapless cell's index can be a fifth from the others'. The gap between a cell's HSE06 levels is left out where its gap at Γ in r²SCAN+rVV10 is under 0.25 eV, as such a cell may have a lower state with spin. In plain r²SCAN the mean gap of the cells whose HSE06 gaps are given is 0.37 eV at Γ, but 0.13 eV on the spectrum's mesh, so a gap at Γ can overstate a cell's band gap.", "check_against_measurements": {"summary": "Against measurements on chalcogenide films and glasses, this method's mean error, and its root-mean-square error in a change, were: density 3% low and 4% (32 cases, and 1 with no value); Young's modulus 14% low and 20% (32 cases); index 7% high and 11% (18 cases); dielectric constant κ 4% high and 24% (8 cases, and 2 with no value); Tauc gap 22% low and 29% (27 cases). Over amorphous materials of all sorts, they were 1% high and 2% for 50 bond lengths, and 1% high and 13% for 53 coordination numbers. Between like materials the Tauc gap did no better than predicting no change. There were too few cases to judge dielectric constant κ. No formation energy or thermal conductivity was compared. The check didn't have our DFT code's relaxation, spectra and levels, so the errors with those are untested.", "properties": {"density": {"bar": "met", "least_change_taken_as_resolved": "10%"}, "Young's modulus": {"bar": "missed, with an error in a change of 20%, against a bar of 13% and 44% for predicting no change", "least_change_taken_as_resolved": "22%"}, "refractive index": {"bar": "missed, with an error in a change of 11%, against a bar of 3.5% and 22% for predicting no change", "least_change_taken_as_resolved": "13%"}, "mean bond length": {"bar": "missed, with an error in a change of 2.7% among films, against a bar of 2% and 22% for predicting no change", "least_change_taken_as_resolved": "4%"}, "mean coordination number": {"bar": "missed, with an error in a change of 13% (15% among films), against a bar of 10% and 69% for predicting no change", "least_change_taken_as_resolved": "17%"}}, "failed": {"Tauc gap, between like materials": "an error in a change of 29%, against a bar of 9% and 24% for predicting no change"}}, "density_g_per_cm3": {"mean": 5.711, "standard_error": 0.034, "cells": 6}, "youngs_modulus_gpa": null, "refractive_index": {"mean": 5.103, "standard_error": 0.116, "cells": 6}, "tauc_gap_ev": {"mean": 0.355, "standard_error": 0.07, "cells": 6}, "mean_coordination": {"mean": 2.913, "standard_error": 0.016, "cells": 6}, "mean_bond_length_angstrom": {"mean": 2.754, "standard_error": 0.005, "cells": 6}, "formation_energy_ev_per_atom": {"mean": 0.008, "standard_error": 0.002, "cells": 6}, "reuss_lower_bound_on_youngs_modulus_gpa": null, "neighbours": {"Ge": {"Ge": {"number": 0.429, "median_distance_angstrom": 2.52}, "Sb": {"number": 1.214, "median_distance_angstrom": 2.717}, "Se": {"number": 1.286, "median_distance_angstrom": 2.439}, "Te": {"number": 0.798, "median_distance_angstrom": 2.654}}, "Sb": {"Ge": {"number": 0.347, "median_distance_angstrom": 2.717}, "Sb": {"number": 1.755, "median_distance_angstrom": 2.913}, "Se": {"number": 0.514, "median_distance_angstrom": 2.64}, "Te": {"number": 0.578, "median_distance_angstrom": 2.899}}, "Se": {"Ge": {"number": 0.9, "median_distance_angstrom": 2.439}, "Sb": {"number": 1.258, "median_distance_angstrom": 2.64}}, "Te": {"Ge": {"number": 0.657, "median_distance_angstrom": 2.654}, "Sb": {"number": 1.667, "median_distance_angstrom": 2.899}}}, "spectrum": {"note": "Near and below the gap it includes the defect states that so fast a quench leaves. There one cell's transition can dominate, and so coarse a mesh can exaggerate it. Points that those lowest transitions dominate are left out.", "photon_energy_ev": [0.9, 1.4, 1.9, 2.4, 2.9, 3.4], "epsilon_2": [12.273, 16.164, 20.013, 20.011, 19.226, 16.881]}, "each_cells_hse06_gap_between_levels_at_gamma_ev": [0.404, 0.385, 0.538, 0.559, null, 0.715], "hse06_shift_of_the_spectrum_ev": 0.219, "each_cells_refractive_index": [5.098, 5.462, 5.361, 4.907, 4.697, 5.098], "notes_on_the_results": {"why_null": "Values of youngs_modulus_gpa and reuss_lower_bound_on_youngs_modulus_gpa that aren't known to be sound are left out.", "remarks": ["1 of the 6 melts showed Bragg peaks at first, and ended amorphous only when cooled again, faster.", "Cell 1 gave no response to a field. As VASP had left it, its gap in r²SCAN is under 0.25 eV, which is too narrow for a finite field.", "Cell 2 gave no response to a field. As VASP had left it, its gap in r²SCAN is under 0.25 eV, which is too narrow for a finite field.", "Cell 3 gave no response to a field. As VASP had left it, its gap in r²SCAN is under 0.25 eV on the spectrum's finer mesh, which is too narrow for a finite field, and its response is left out.", "Cell 4 gave no response to a field. As VASP had left it, its gap in r²SCAN is under 0.25 eV, which is too narrow for a finite field.", "HSE06's highest filled and lowest empty levels at Γ may be a defect's.", "HSE06's shift is how much further apart it puts the six levels on each side of the gap, on average, than r²SCAN does.", "Tauc's line is fitted to the cells' mean r²SCAN spectrum of independent electrons, raised by HSE06's shift, where α is 100,000 to 400,000 cm⁻¹.", "The cells that have a spectrum have a mean density of 5.711 g/cm³.", "These cells' mean spectrum absorbs at the index's wavelength (α is about 90,000 cm⁻¹), so that figure is the real part."]}, "run_times": ["melt and quench on a learned NEP in LAMMPS, and an anneal on PET-MAD-S 1.6, 6 runs (99 to 101 atoms): 1,098 to 1,728 s each on 4 vCPUs (AMD EPYC).", "r²SCAN+rVV10 relaxation in our DFT code, 6 runs (99 to 101 atoms): 233 to 567 s each on 8 vCPUs (Intel Xeon).", "r²SCAN optical spectrum and HSE06 levels in our DFT code, 6 runs (99 to 101 atoms): 121 to 156 s each on 16 vCPUs (AMD EPYC)."]}